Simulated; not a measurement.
{"material": "amorphous Si₀.₈Ti₀.₂O₂ on Ge", "family": "amorphous insulators on silicon, germanium and other cubic channels", "design": {"channel": "Ge", "host": "Si", "guest": "Ti", "share": 0.2, "nitrogen": 0}, "what": "one cell of amorphous Si₀.₈Ti₀.₂O₂", "formula": "Ti8O80Si32", "method": "Quenched from the melt with the learned potential PET-MAD, which also gave the vibrations, and relaxed with its cell in r²SCAN (our DFT code). The gap with vibrations is from one snapshot, so its difference from the gap at rest is noisy. A gap is at Γ. It passes over one filled level for every 20 anions, and up to as many empty ones that are spread over fewer than ten atoms. The optical permittivity is from r²SCAN in VASP.", "check_against_measurements": {"summary": "This method failed its check, against internal photoemission from one group on 12 channels and photoemission from seven groups on silicon. Between channels, a change in the insulator's conduction edge over the channel's valence edge was 0.68 eV off (root mean square), where 0.5 was allowed and predicting no change gives 0.70. A change of insulator was 0.69 eV off for electrons, against 0.64, and 0.87 for holes, against 0.92. Without silica, both were about twice as far off as predicting no change. Against internal photoemission, the conduction edges of insulators other than silica lay 0.5 eV too low on silicon, on average, and 0.5 eV too high on germanium. Barriers for holes were 0.7 eV too high on average, and Al₂O₃'s and HfO₂'s on silicon 0.9 to 2.3 eV too high. Nine of the alloy channels weren't compared, SiGe among them. The channel's gap, which the barrier for electrons subtracts, is unchecked, as are the density, the permittivity and the bonds.", "properties": {}}, "caveats": ["By our own rule, a cell is partly crystallised if its cations' strongest Bragg peak is over half a perfect crystal's. Glassy ones have 0.15 to 0.4 of it, and some lie between.", "The hybrid's gaps of these glasses can miss those of real films by about 2 eV either way. Silica's is 9.9 eV against a measured 8.9 (Afanas'ev and Stesmans, 2000)."], "quench_ps": 13.8, "partly_crystallised": false, "density_g_cm3": 2.315, "optical_permittivity_zz": 2.418, "gap_ev": {"r2scan": 4.423, "hse06": 5.768, "dielectric_dependent_pbe0": 8.302, "dielectric_dependent_pbe0_with_vibrations": 8.018}, "cations": {"Si": {"anions_around": 4.031, "median_bond_angstrom": 1.626}, "Ti": {"anions_around": 4.5, "median_bond_angstrom": 1.822}}, "largest_force_left_ev_angstrom": 0.015, "structure_from_learned_potential": {"lattice_angstrom": [[12.14, 0.0, 0.0], [0.0, 12.14, 0.0], [0.0, 0.0, 12.14]], "sites_fractional": [["O", 0.1523, 0.545, 0.0176], ["O", 0.7734, 0.602, 0.3527], ["O", 0.01, 0.5368, 0.8664], ["O", 0.7647, 0.2088, 0.9038], ["Si", 0.3444, 0.4151, 0.4776], ["O", 0.3514, 0.4806, 0.9972], ["Si", 0.3101, 0.8272, 0.9425], ["O", 0.5773, 0.1806, 0.5495], ["Si", 0.3503, 0.4379, 0.8698], ["O", 0.3702, 0.7474, 0.5655], ["O", 0.2172, 0.3804, 0.4528], ["O", 0.877, 0.8342, 0.0751], ["Si", 0.6731, 0.7107, 0.7114], ["O", 0.9087, 0.3202, 0.7926], ["Si", 0.7786, 0.9152, 0.7746], ["O", 0.5746, 0.1977, 0.813], ["Si", 0.8725, 0.2823, 0.9158], ["Si", 0.9494, 0.8659, 0.9624], ["Si", 0.0791, 0.027, 0.6914], ["Si", 0.2039, 0.1485, 0.2118], ["O", 0.2813, 0.815, 0.2137], ["O", 0.9987, 0.7209, 0.5965], ["Ti", 0.6942, 0.234, 0.4768], ["Si", 0.0585, 0.6487, 0.499], ["O", 0.1829, 0.9353, 0.358], ["Si", 0.4446, 0.1833, 0.2644], ["O", 0.1691, 0.1301, 0.9435], ["O", 0.6914, 0.1867, 0.139], ["Si", 0.0889, 0.3953, 0.4887], ["O", 0.8863, 0.2181, 0.2407], ["O", 0.5039, 0.093, 0.1829], ["Si", 0.5806, 0.1379, 0.0797], ["O", 0.8, 0.4539, 0.1947], ["O", 0.6269, 0.0612, 0.9777], ["O", 0.5195, 0.2928, 0.2489], ["O", 0.0847, 0.0013, 0.5606], ["Ti", 0.9163, 0.9085, 0.2259], ["Si", 0.5048, 0.6215, 0.8381], ["O", 0.122, 0.2215, 0.1297], ["O", 0.8517, 0.3901, 0.9922], ["O", 0.3008, 0.6079, 0.1649], ["O", 0.6312, 0.3599, 0.4235], ["Ti", 0.3506, 0.0193, 0.7295], ["Si", 0.9458, 0.6293, 0.9416], ["O", 0.7106, 0.6402, 0.1479], ["O", 0.4387, 0.7195, 0.7753], ["O", 0.0579, 0.9343, 0.7838], ["O", 0.062, 0.5191, 0.5292], ["O", 0.3795, 0.3096, 0.8553], ["O", 0.9327, 0.578, 0.0671], ["O", 0.3195, 0.2102, 0.2228], ["Si", 0.1866, 0.9055, 0.224], ["O", 0.5162, 0.6493, 0.9687], ["O", 0.8149, 0.2479, 0.5676], ["O", 0.795, 0.6781, 0.6686], ["O", 0.5813, 0.7403, 0.6172], ["O", 0.4757, 0.7335, 0.1693], ["O", 0.2846, 0.8941, 0.8277], ["O", 0.9846, 0.1225, 0.7018], ["O", 0.8171, 0.02, 0.1974], ["Ti", 0.761, 0.7345, 0.0476], ["Si", 0.1218, 0.4734, 0.9085], ["O", 0.8224, 0.7746, 0.4834], ["O", 0.2224, 0.025, 0.1737], ["Ti", 0.014, 0.2842, 0.2544], ["O", 0.1214, 0.1594, 0.3208], ["Si", 0.8948, 0.4539, 0.1013], ["O", 0.0001, 0.3933, 0.1553], ["O", 0.1837, 0.6868, 0.4764], ["O", 0.4322, 0.153, 0.3943], ["O", 0.6273, 0.6118, 0.7866], ["O", 0.4331, 0.8513, 0.9886], ["O", 0.0088, 0.7477, 0.9317], ["O", 0.982, 0.6634, 0.3897], ["O", 0.445, 0.507, 0.8088], ["O", 0.6375, 0.8133, 0.0366], ["Si", 0.3586, 0.7089, 0.2306], ["Si", 0.873, 0.7675, 0.606], ["Si", 0.5433, 0.3969, 0.3287], ["Si", 0.8551, 0.705, 0.3755], ["O", 0.4966, 0.2202, 0.0127], ["O", 0.8426, 0.7908, 0.2759], ["O", 0.0613, 0.873, 0.1949], ["Si", 0.4591, 0.783, 0.6578], ["Ti", 0.9344, 0.2542, 0.6601], ["O", 0.4475, 0.9125, 0.6791], ["Si", 0.0928, 0.2238, 0.9931], ["O", 0.0272, 0.9674, 0.9886], ["Si", 0.7754, 0.141, 0.2325], ["O", 0.368, 0.6774, 0.3595], ["O", 0.1101, 0.346, 0.9446], ["O", 0.4216, 0.4321, 0.3701], ["Si", 0.4597, 0.2071, 0.8832], ["Ti", 0.084, 0.0258, 0.4144], ["O", 0.2151, 0.8893, 0.0112], ["Si", 0.673, 0.1222, 0.865], ["O", 0.3977, 0.0937, 0.85], ["O", 0.7208, 0.1499, 0.355], ["O", 0.2265, 0.4698, 0.8237], ["O", 0.3378, 0.5378, 0.5308], ["O", 0.8506, 0.9029, 0.8832], ["O", 0.9623, 0.2042, 0.9782], ["O", 0.4006, 0.3145, 0.5452], ["Si", 0.5146, 0.7618, 0.0435], ["O", 0.5984, 0.4993, 0.2653], ["O", 0.2934, 0.6936, 0.9576], ["O", 0.9592, 0.9797, 0.3589], ["Si", 0.3155, 0.6615, 0.4821], ["O", 0.8545, 0.8863, 0.6661], ["Si", 0.7193, 0.5483, 0.243], ["Si", 0.4449, 0.1875, 0.5256], ["O", 0.6817, 0.8245, 0.7817], ["O", 0.8156, 0.6645, 0.9238], ["O", 0.3796, 0.1086, 0.6079], ["Ti", 0.1535, 0.9823, 0.9015], ["O", 0.2011, 0.0649, 0.7343], ["O", 0.0508, 0.3145, 0.5874], ["O", 0.7232, 0.0369, 0.7755], ["O", 0.0173, 0.3616, 0.3805], ["Si", 0.2774, 0.5859, 0.0366]]}, "structure_after_r2scan": {"lattice_angstrom": [[12.123, 0.518, -0.103], [0.518, 12.482, -0.266], [-0.103, -0.266, 12.173]], "sites_fractional": [["O", 0.1735, 0.5126, 0.042], ["O", 0.7547, 0.6104, 0.3414], ["O", 0.0196, 0.5138, 0.896], ["O", 0.7744, 0.2092, 0.9166], ["Si", 0.3459, 0.4343, 0.4846], ["O", 0.3808, 0.4784, 0.9984], ["Si", 0.2859, 0.8052, 0.9706], ["O", 0.6067, 0.2176, 0.5653], ["Si", 0.3712, 0.4436, 0.8687], ["O", 0.3312, 0.7622, 0.5743], ["O", 0.2247, 0.3899, 0.4639], ["O", 0.854, 0.8477, 0.0577], ["Si", 0.6512, 0.7293, 0.6958], ["O", 0.9111, 0.3136, 0.8017], ["Si", 0.7857, 0.898, 0.7681], ["O", 0.5909, 0.1694, 0.823], ["Si", 0.8786, 0.2795, 0.9231], ["Si", 0.9407, 0.8342, 0.9567], ["Si", 0.0954, 0.0503, 0.6609], ["Si", 0.2148, 0.1282, 0.2192], ["O", 0.2657, 0.7871, 0.206], ["O", 0.9722, 0.7233, 0.5694], ["Ti", 0.7096, 0.2629, 0.4786], ["Si", 0.0414, 0.6539, 0.4729], ["O", 0.1716, 0.9183, 0.3302], ["Si", 0.453, 0.1926, 0.2738], ["O", 0.1703, 0.1023, 0.9428], ["O", 0.6941, 0.2064, 0.1551], ["Si", 0.0935, 0.4041, 0.4917], ["O", 0.8976, 0.2101, 0.2448], ["O", 0.5215, 0.1043, 0.192], ["Si", 0.593, 0.1483, 0.0921], ["O", 0.8003, 0.4454, 0.2059], ["O", 0.6541, 0.0651, 0.0003], ["O", 0.5004, 0.3054, 0.2442], ["O", 0.1009, 0.9909, 0.5405], ["Ti", 0.9029, 0.9061, 0.2164], ["Si", 0.4987, 0.6331, 0.8293], ["O", 0.1368, 0.204, 0.1332], ["O", 0.8548, 0.3864, 0.0022], ["O", 0.3206, 0.5846, 0.1822], ["O", 0.6282, 0.3711, 0.4132], ["Ti", 0.3589, 0.0655, 0.7119], ["Si", 0.9507, 0.6089, 0.9716], ["O", 0.6978, 0.6203, 0.1358], ["O", 0.4193, 0.7303, 0.777], ["O", 0.0717, 0.9764, 0.7604], ["O", 0.0509, 0.5291, 0.5009], ["O", 0.423, 0.3228, 0.8445], ["O", 0.9384, 0.5601, 0.0938], ["O", 0.3214, 0.1919, 0.2474], ["Si", 0.1827, 0.8937, 0.1854], ["O", 0.5165, 0.6521, 0.9609], ["O", 0.8288, 0.2974, 0.5623], ["O", 0.7643, 0.6945, 0.6297], ["O", 0.5462, 0.7644, 0.616], ["O", 0.4734, 0.7191, 0.1764], ["O", 0.243, 0.8572, 0.8559], ["O", 0.9969, 0.1468, 0.6525], ["O", 0.8122, 0.0278, 0.1976], ["Ti", 0.7566, 0.7321, 0.0744], ["Si", 0.1389, 0.4499, 0.9284], ["O", 0.8005, 0.7892, 0.4486], ["O", 0.2433, 0.0089, 0.1767], ["Ti", 0.0235, 0.2695, 0.2612], ["O", 0.1211, 0.1371, 0.3177], ["Si", 0.8976, 0.442, 0.1161], ["O", 0.0057, 0.3748, 0.1647], ["O", 0.1646, 0.6907, 0.458], ["O", 0.4664, 0.1786, 0.405], ["O", 0.6173, 0.6318, 0.7685], ["O", 0.409, 0.836, 0.0073], ["O", 0.0151, 0.7188, 0.9688], ["O", 0.9655, 0.6675, 0.3613], ["O", 0.4416, 0.5225, 0.8017], ["O", 0.6242, 0.8054, 0.0538], ["Si", 0.3591, 0.6962, 0.2384], ["Si", 0.8447, 0.775, 0.5737], ["Si", 0.5337, 0.4067, 0.3221], ["Si", 0.8348, 0.7078, 0.3462], ["O", 0.5044, 0.2207, 0.017], ["O", 0.8223, 0.7752, 0.234], ["O", 0.0445, 0.8925, 0.1741], ["Si", 0.4221, 0.7965, 0.6644], ["Ti", 0.9456, 0.2843, 0.6573], ["O", 0.4015, 0.9243, 0.6903], ["Si", 0.1077, 0.2091, 0.9973], ["O", 0.0055, 0.9408, 0.9605], ["Si", 0.7828, 0.1504, 0.2412], ["O", 0.366, 0.6852, 0.3706], ["O", 0.1365, 0.3226, 0.9507], ["O", 0.4165, 0.449, 0.3757], ["Si", 0.476, 0.2086, 0.8852], ["Ti", 0.0751, 0.0051, 0.3955], ["O", 0.1937, 0.876, 0.0439], ["Si", 0.6976, 0.1132, 0.8869], ["O", 0.3922, 0.1187, 0.8494], ["O", 0.7385, 0.1637, 0.3664], ["O", 0.2376, 0.4563, 0.8394], ["O", 0.3265, 0.5561, 0.5362], ["O", 0.8784, 0.8319, 0.8391], ["O", 0.9764, 0.2041, 0.9819], ["O", 0.417, 0.3428, 0.5536], ["Si", 0.5065, 0.7519, 0.0528], ["O", 0.5874, 0.4981, 0.2562], ["O", 0.2817, 0.6763, 0.9853], ["O", 0.9449, 0.9528, 0.3563], ["Si", 0.2972, 0.6737, 0.483], ["O", 0.8302, 0.8893, 0.6421], ["Si", 0.7066, 0.5421, 0.2368], ["Si", 0.4758, 0.2211, 0.5337], ["O", 0.6733, 0.8361, 0.7725], ["O", 0.8211, 0.6552, 0.9525], ["O", 0.4212, 0.1398, 0.6104], ["Ti", 0.1336, 0.9648, 0.8987], ["O", 0.2139, 0.0982, 0.6875], ["O", 0.0598, 0.353, 0.6052], ["O", 0.7621, 0.0211, 0.8109], ["O", 0.031, 0.3427, 0.3905], ["Si", 0.2901, 0.5664, 0.0543]]}, "run_times": ["r²SCAN and HSE06 on the channel's crystal in our DFT code (8 atoms): 44 s on 16 vCPUs (Intel Xeon).", "melt, quench and vibrations of the glass with PET-MAD, 6 runs (120 atoms): 1,881 to 2,859 s each on 4 vCPUs (AMD EPYC).", "r²SCAN relaxation of the glass in our DFT code, 6 runs (120 atoms): 203 to 392 s each on 16 vCPUs (AMD EPYC).", "levels of the glass in our DFT code, once with HSE06 and twice with dielectric-dependent PBE0, 6 runs (120 atoms): 291 to 526 s each on 16 vCPUs (AMD EPYC, Intel Xeon).", "melt and quench of the insulator on the channel with PET-MAD, 10 runs (239 atoms): 652 to 1,787 s each on 16 vCPUs (AMD EPYC, Intel Xeon).", "r²SCAN relaxation of the stack in our DFT code, 10 runs (239 atoms): 245 to 941 s each on 16 vCPUs (AMD EPYC, Intel Xeon)."]}